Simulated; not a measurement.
{"formula": "In2S3", "space_group": "I4_1/amd", "property": "Seebeck coefficient against doping and temperature", "of": {"carriers": "holes"}, "method": {"name": "Boltzmann equation at a constant relaxation time, on HSE06's bands with spin–orbit coupling, as our own script fitted them to its levels and r²SCAN's", "program": "The DFT code and BoltzTraP2 26.3.1", "known_error": "In our only tests with gaps over 1 eV in r²SCAN, on three oxides and TiCoSb, whose gaps reach 2.2 eV, it fell short of all 14 measured coefficients, typically by a third. Our checks add no k-points between the lines that a note describes, so a value can occasionally be off by several times what they show, above all where many bands cross near an edge, as in a supercell."}, "notes": ["Each mass is that of one parabolic band with as many holes and the same conductivity or Seebeck coefficient.", "While one sign of carrier conducts, the coefficient depends on how the relaxation time changes with energy, and not on its length. The second set of values has scattering in proportion to the density of states, which in doped crystals missed measurements by more, nearly always falling short, and sometimes had the wrong sign.", "The highest power factor is sought among the dopings of 10¹⁷ to 10²¹ per cm³ that give the coefficient the carriers' own sign, and leave the Fermi level within 0.5 eV of the gap.", "Doping only moves the Fermi level in the static crystal's bands, which is crude at 10²¹ per cm³. Phonon drag and polarons are left out, and whether the crystal can be so doped or so heated isn't calculated.", "The remaining notes are on the crystal's structure and ground state.", "The gap in r²SCAN is typically 20 to 30% too narrow, by our tests."], "caution": "Some of these results are doubtful; see the notes after them.", "structure": {"origin_choice": 2, "cell": {"a": 7.678, "c": 32.653}, "sites": [["In", "8c", 0, 0, 0], ["In", "8e", 0, 0.25, 0.2045], ["In", "16h", 0, 0.018, 0.6679], ["S", "16h", 0, 0.0066, 0.7493], ["S", "16h", 0, 0.0118, 0.0778], ["S", "16h", 0, 0.0217, 0.4129]], "relaxed_in": "r²SCAN", "starting_structure": "a measured one from the Crystallography Open Database"}, "values": {"net_doping_per_cm3": [1e+18, 1e+19, 1e+20, 1e+21], "seebeck_coefficient_microvolt_per_K": {"300 K": [623, 424, 226, 33], "600 K": [676, 478, 280, 88], "900 K": [723, 524, 327, 138]}, "seebeck_coefficient_with_scattering_by_density_of_states_microvolt_per_K": {"300 K": [617, 418, 219, 11], "600 K": [658, 459, 259, 51], "900 K": [690, 493, 294, 92]}, "seebeck_coefficient_by_axis_microvolt_per_K": {"a": {"300 K": [623, 424, 225, 31], "600 K": [674, 476, 277, 83], "900 K": [717, 519, 321, 130]}, "c": {"300 K": [null, null, null, null], "600 K": [null, null, null, null], "900 K": [null, null, null, null]}}, "conductivity_over_relaxation_time_1e18_per_ohm_m_s": {"300 K": [0.019, 0.19, 1.8, 12], "600 K": [0.013, 0.13, 1.3, 8.8], "900 K": [0.0088, 0.088, 0.85, 6.5]}, "conductivity_over_relaxation_time_by_axis_1e18_per_ohm_m_s": {"a": {"300 K": [0.028, 0.28, 2.7, 17], "600 K": [0.019, 0.19, 1.9, 13], "900 K": [0.013, 0.13, 1.2, 9.3]}, "c": {"300 K": [null, null, null, null], "600 K": [null, null, null, null], "900 K": [null, null, null, null]}}, "fermi_level_below_the_valence_band_top_eV": {"300 K": [-0.14, -0.08, -0.02, 0.1], "600 K": [-0.32, -0.2, -0.08, 0.07], "900 K": [-0.53, -0.36, -0.17, 0.03]}, "conductivity_mass_in_electron_masses": {"300 K": [1.5, 1.5, 1.5, 2.4], "600 K": [2.2, 2.2, 2.2, 3.2], "900 K": [3.2, 3.2, 3.3, 4.3]}, "seebeck_mass_in_electron_masses": {"300 K": [2.7, 2.7, 2.6, 1.1], "600 K": [2.1, 2.1, 2.0, 1.6], "900 K": [2.0, 2.0, 1.9, 1.8]}, "highest_power_factor_over_relaxation_time_1e10_W_per_m_K2_s": {"300 K": 9.8, "600 K": 12, "900 K": 14}, "doping_at_that_power_factor_per_cm3": {"300 K": 2e+20, "600 K": 3e+20, "900 K": 5e+20}, "seebeck_coefficient_at_that_power_factor_microvolt_per_K": {"300 K": 186, "600 K": 191, "900 K": 192}, "gap_of_these_bands_eV": 1.87}, "ground_state": {"method": "r²SCAN", "program": "dft", "energy_above_hull_meV_per_atom": 0, "magnetic_order": "none"}, "notes_on_the_results": {"notes": ["The bands are r²SCAN's, corrected by a fit to HSE06's own levels at 33 k-points. Near the edges the fit misses a point that is left out of it by about 5 meV, on average.", "The bands have a gap of 1.87 eV, against a gap of 1.40 eV in r²SCAN with spin–orbit coupling.", "The sums count the calculated bands' states within 1.2 eV of the band edges, with BoltzTraP2's limit on the Fermi function's argument (fd._FD_XMAX) set to 60. For the second set, our script finds the mean squared velocity at each energy in bins of 0.005 meV, on up to eight randomly shifted k-meshes.", "BoltzTraP2 interpolated the bands from 105 k-points that symmetry leaves distinct, and misses further points near the edges by about 4 meV. The crystal's lattice planes lie up to 16.3 Å apart, so each k-point near a band edge was put on a line of 12 across the zone, at right angles to those planes. As a check, the sums were repeated with lines of half as many, and with a Fourier series that is smoother from one line to the next, each time with other random shifts. That changes the given tables of Seebeck coefficients and conductivities by 3% or less, with a coefficient's size taken as at least 86 μV/K and at most 500. Any that it changes by over 5%, or doesn't give, is null, as is an axis's coefficient wherever its conductivity is. So is any mass or power factor that rests on one, or itself changes by over 10%, or whose best doping isn't settled. The values along an axis are null wherever it conducts under 2% as well as the best, since the fit's errors of a few meV can exceed the bands' own dispersion along it.", "The values without an axis are for grains of all orientations side by side. It can conduct under 5% as well along c as it does at best, so the coefficient there is of little use."]}, "run_times": {"this_property": ["r²SCAN+SOC single point with band energies, 5 runs (40 atoms, 9 k-points): from 26 s (bands at 3 k-points) to 85 s (bands at 29 k-points) on 16 vCPUs (AMD EPYC), summing to 4.4 min.", "Gaussian-process model of a hybrid's correction to the bands, 3 runs: 1 to 2 s each on 4 vCPUs (AMD EPYC), summing to 5 s.", "HSE06+SOC single point with band energies, 5 runs (40 atoms, 9 k-points, bands at 6 k-points, light settings): 3.9 to 5.0 min each on 32 vCPUs, summing to 23 min.", "r²SCAN+SOC single point with band energies, 2 runs (40 atoms, 9 k-points, bands at 31 k-points): 3.7 to 7.2 min each on 16 vCPUs (Intel Xeon).", "BoltzTraP2, band interpolation and Boltzmann transport, 3 runs (40 atoms, 29 bands): from 15 s to 19 s (both of those: 105 irreducible k-points) on 4 vCPUs (AMD EPYC), summing to 50 s.", "Together these used 16 vCPU-hours."]}}